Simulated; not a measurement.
{"title": "On fluorinated monoclinic ZrO₂(-111), with 18.0 F per nm², one Zr atom takes 1 N₂H₄", "sort": "ligand addition", "process": "A model of a step in thermal atomic layer etching. Materials and reagents are varied systematically, so this pair needn't be a known or workable etch.", "surface": "fluorinated monoclinic ZrO₂(-111), with 18.0 F per nm². The reacting atom is one of the top Zr atoms, chosen for its bonds to F. As prepared it has 5 F and 3 O as neighbours, of which 1 F is terminal. But the starting surface here is a rebuilt form that a search found, 0.85 eV below the prepared one in r²SCAN+rVV10, in which the Zr atom has already come out onto the surface, 6.4 Å from its site, and has 6 F as neighbours. An O and an F have also traded sites 8 Å from that atom, which gives 0.2 eV of that gain.", "notation": "Each energy is that of its equation's right side less the left, so it's negative where energy is released. What isn't in square brackets is a gas.", "series": [{"series": "On fluorides and fluorinated surfaces, a metal atom takes 1 N₂H₄", "what_changes": "the surface", "here": "fluorinated monoclinic ZrO₂(-111), with 18.0 F per nm²"}, {"series": "On fluorinated monoclinic ZrO₂(-111), with 18.0 F per nm², one Zr atom takes 1 of a neutral base", "what_changes": "the ligand", "here": "N₂H₄"}, {"series": "On fluorinated monoclinic ZrO₂(-111), with 18.0 F per nm², one Zr atom takes one N₂H₄ after another", "what_changes": "their number", "here": 1}], "method": {"slab": "The slab was cut from the bulk crystal, with 3 trilayers, of which the lowest is held. Some of the top layer's O were each exchanged for two F, at places that were sought with the learned potential PET-MAD and ranked in r²SCAN+rVV10. That layer is an oxyfluoride, with about a quarter of the F below the surface. Its back has the same ending, which is held too. For this record DFT relaxed all but the 48 held atoms of the slab's 132 (Zr₃₆O₄₈F₄₈), in a periodic cell of 11.97 by 12.18 Å at 114° (1.33 nm²) that is 30 Å high.", "dft": "Plane-wave PAW DFT in our DFT code, with a cutoff of 570 eV (around which the plane waves fade out), the Γ point alone, Gaussian smearing of 0.02 eV and a dipole correction. Each gas is one molecule in a box, at the same cutoff. Structures were converged on r²SCAN+rVV10's own forces, to 0.03 eV/Å unless a doubt says otherwise, by our optimiser, in which a learned potential only chooses the next point. Each energy is then a single point with a search for lower electronic states, magnetic ones included. The values in HSE06-D3(BJ), rev-vdW-DF2, RPBE and ωB97M-V are such single points on r²SCAN+rVV10's structures, and not those methods' own minima or saddles. RPBE has no dispersion term, so can put a state that dispersion binds, as it does a large adsorbed molecule, far too high.", "search": "Each changed surface was searched with the potential PET-MAD-S 1.6, learned from r²SCAN without spin, with D3(BJ) added, in 528 to 768 relaxations from random starts, short hot dynamics, ligands placed anew and hops of anions. Only forms in which every ligand is whole and bonded to the reacting atom, and no other metal atom has moved by over 1.6 Å, were counted. Those counts include a deeper search, from new starts and with more moves of anions, for the starting surface, the surface with 1 N₂H₄ on its Zr atom and the surface without its Zr atom and 4 F. The prepared surface stays the start unless DFT puts another form over 0.1 eV lower. A further search began from a form of the state before that DFT had relaxed. The vacancy was also searched without the limit on moves, which found nothing over 0.1 eV below the given form. More starts were then made from these states' forms and their relatives' (with other ligands, or more or fewer, on this slab or a like one), and most were first relaxed and ranked with a second learned potential. Such a start led DFT to the given form of [the starting surface], [the surface with 1 N₂H₄ on its Zr atom] and [the surface without its Zr atom and 4 F]. This record's counts and times leave out that ranking, and the starts that weren't kept. Molecules' shapes and spins were searched with the learned potential OrbMol-v2. DFT relaxed the lowest one or few of each, and its own lowest is given. A lower form may exist."}, "known_errors": ["This sort of step hasn't been checked against measurements on surfaces.", "A search with twice the effort and another seed led DFT to a form of one of the changed surfaces over 0.1 eV lower in 11 of 46 repeated cases (by up to 1.33 eV). Those repeats were made without any deeper search. On halides, slabs with 1.5 to 2.1 times the atoms changed 12 cases' energies by 0.076 eV on average (2.1% of their mean size), and by at most 0.22. VASP, on the same structures and where it found the same total moments, changed 26 cases' energies by 0.035 eV on average (1.3% of their mean size), and by at most 0.18. A finer k-mesh changed 24 cases' energies by 0.007 eV on average (0.2% of their mean size), and by at most 0.08.", "With two or more ligands on the atom, one search alone can miss a far lower form. ", "Molecules and crystals passed our check of the changes between like cases, against measured or tabulated enthalpies, which include the vibrations that these energies lack. r²SCAN+rVV10's mean errors, with their shares of the enthalpies' mean size, were 0.17 eV (5%) for 19 sublimations of halides, 0.10 eV (9%) for 13 gaseous dimers and adducts, 0.31 eV (33%) for 9 gas reactions that each exchange two to four F for Cl (half of it from InF₃ alone) and 0.33 eV (35%) for 4 reactions that form gaseous acetylacetonates. In the first two groups its values mostly lie above the enthalpies. On r²SCAN+rVV10's structures the four shares were 4, 8, 50 and 52% in HSE06-D3(BJ); 11, 10, 39 and 46% in rev-vdW-DF2; 43, 42, 41 and 53% in RPBE; 4, 5, 35 and 24% in ωB97M-V.", "Energies are electronic ones, extrapolated to no smearing, with no zero-point, thermal or entropy terms and no spin–orbit coupling. They hold for this slab and coverage, and the slab's size wasn't varied for this case.", "These are differences between minima. No barrier was calculated, nor any decomposition of the ligands, and each gas is the one written molecule, though some would condense or form larger ones."], "doubts": ["Some of these results are doubtful; see the notes after them."], "values": [{"quantity": "energy to take up the last ligand", "definition": "[the starting surface] + N₂H₄ → [the surface with 1 N₂H₄ on its Zr atom]", "eV": {"r²SCAN+rVV10": -2.03, "HSE06-D3(BJ)": -1.78, "rev-vdW-DF2": -1.57, "RPBE": 0.13, "ωB97M-V": -2.04}, "agreement": "The 4 methods with dispersion agree on the sign, and span 0.47 eV, or 23% of r²SCAN+rVV10's value. RPBE, without dispersion, has the opposite sign to r²SCAN+rVV10."}, {"quantity": "energy for the atom to leave with its ligands", "definition": "[the surface with 1 N₂H₄ on its Zr atom] → [the surface without its Zr atom and 4 F] + ZrF₄(N₂H₄)", "eV": {"r²SCAN+rVV10": 3.57, "HSE06-D3(BJ)": 3.21, "rev-vdW-DF2": 2.69, "RPBE": 0.1, "ωB97M-V": 3.66}, "agreement": "The 4 methods with dispersion agree on the sign, and span 0.97 eV, or 27% of r²SCAN+rVV10's value. RPBE, without dispersion, has the same sign as r²SCAN+rVV10."}, {"quantity": "energy for the atom to leave as its plain halide", "definition": "[the starting surface] → [the surface without its Zr atom and 4 F] + ZrF₄", "eV": {"r²SCAN+rVV10": 2.66, "HSE06-D3(BJ)": 2.46, "rev-vdW-DF2": 2.09, "RPBE": 0.89, "ωB97M-V": 2.71}, "agreement": "The 4 methods with dispersion agree on the sign, and span 0.62 eV, or 23% of r²SCAN+rVV10's value. RPBE, without dispersion, has the same sign as r²SCAN+rVV10."}, {"quantity": "energy of the whole removal from this site", "definition": "[the starting surface] + N₂H₄ → [the surface without its Zr atom and 4 F] + ZrF₄(N₂H₄)", "eV": {"r²SCAN+rVV10": 1.54, "HSE06-D3(BJ)": 1.44, "rev-vdW-DF2": 1.12, "RPBE": 0.23, "ωB97M-V": 1.62}, "agreement": "The 4 methods with dispersion agree on the sign, and span 0.50 eV, or 32% of r²SCAN+rVV10's value. RPBE, without dispersion, has the same sign as r²SCAN+rVV10."}], "notes": ["With 1 N₂H₄, 1 of the surface's own O has changed site. That state's energy includes this, on which the methods can differ much.", "With 1 N₂H₄, the Zr atom has moved 6.4 Å from its place in the rebuilt surface."], "states": {"about": "All of these are r²SCAN+rVV10's, unless a key names another method. An atom's number is its place in the cell, and a bonded neighbour is any atom within about 1.3 times the sum of the covalent radii. A slab's gap and edges are those of the whole thin slab at its k-points, surface states and underside included, so they aren't the material's own. Where a molecule has no bound empty level, its LUMO is a state of its box. The dipole is the whole cell's, and is positive where its positive end is on top. Numbers differ from state to state. Positions are those of the reacting atom, its ligands and their bonded neighbours, or of the atoms around a vacancy, with the vacuum along +z.", "each": [{"state": "the starting surface", "formula": "Zr₃₆O₄₈F₄₈", "other_starts_relaxed_by_dft_lie_higher_by_eV": [0.19, 0.33, 0.33, 0.37, 0.37, 0.43, 0.43, 0.85], "bonded_neighbours_Å": {"Zr112": "F128 1.89, F131 1.89, F95 1.90, F124 2.22, F130 2.22, F127 2.24"}, "bonds_that_tie_it_to_the_surface_Å": {"Zr112": [2.22, 2.22, 2.24]}, "bader_charges_e": {"Zr112": 2.82}, "gap_eV": {"r²SCAN+rVV10": 4.6, "HSE06-D3(BJ)": 5.74}, "band_edges_from_the_vacuum_eV": {"r²SCAN+rVV10": {"highest_filled": -9.79, "lowest_empty": -5.18}, "HSE06-D3(BJ)": {"highest_filled": -10.65, "lowest_empty": -4.91}}, "dipole_e_Å": -0.2, "positions_Å": "F95 0.27 -3.77 18.82; Zr112 -0.48 -2.16 18.16; F124 -1.20 -0.70 16.65; F127 0.88 -2.41 16.40; F128 -1.99 -1.82 19.26; F130 -1.85 -3.40 16.92; F131 0.73 -0.84 18.77"}, {"state": "the surface with 1 N₂H₄ on its Zr atom", "formula": "Zr₃₆N₂H₄O₄₈F₄₈", "other_starts_relaxed_by_dft_lie_higher_by_eV": [0.65, 0.7, 0.73, 1.08, 1.08, 1.45, 1.47, 1.5, 1.55], "bonded_neighbours_Å": {"Zr112": "F101 1.91, F132 2.06, F125 2.10, F121 2.11, F128 2.12, N134 2.32, N133 2.33, O109 2.52"}, "bonds_that_tie_it_to_the_surface_Å": {"Zr112": [2.06, 2.1, 2.11, 2.12, 2.52]}, "ligands'_bonds_to_metal_atoms_Å": ["N₂H₄: N133–Zr112 2.33, N134–Zr112 2.32"], "rise_from_its_starting_place_Å": -0.75, "bader_charges_e": {"Zr112": 2.76, "N133": -0.77, "sum over the ligands": 0.26}, "gap_eV": {"r²SCAN+rVV10": 4.6, "HSE06-D3(BJ)": 5.74}, "band_edges_from_the_vacuum_eV": {"r²SCAN+rVV10": {"highest_filled": -7.87, "lowest_empty": -3.27}, "HSE06-D3(BJ)": {"highest_filled": -8.73, "lowest_empty": -2.99}}, "dipole_e_Å": 1.19, "positions_Å": "F101 -6.00 2.20 19.20; O109 -6.23 1.48 14.97; Zr112 -5.62 1.66 17.41; F121 -4.32 2.99 16.41; F125 -6.90 3.20 16.79; F128 -4.25 0.59 16.19; F132 -7.18 0.35 17.10; N133 -3.70 1.03 18.57; N134 -4.64 -0.07 18.61; H135 -3.47 1.34 19.50; H136 -2.86 0.75 18.05; H137 -4.91 -0.29 19.56; H138 -4.26 -0.90 18.15"}, {"state": "N₂H₄", "formula": "N₂H₄", "other_starts_relaxed_by_dft_lie_higher_by_eV": [0.12], "bader_charges_e": {"N1": -0.69}}, {"state": "the surface without its Zr atom and 4 F", "formula": "Zr₃₅O₄₈F₄₄", "other_starts_relaxed_by_dft_lie_higher_by_eV": [0.06, 0.09, 0.1, 0.12, 0.15, 1.17, 1.21, 1.3, 1.33, 1.37], "bonded_neighbours_Å": {"F123": "Zr105 1.89", "F126": "Zr111 1.89", "F121": "Zr102 1.89", "Zr105": "F123 1.89, F99 2.23, O92 2.12, O109 2.15, O89 2.19, O86 2.23, O79 2.25", "F124": "Zr106 1.90", "Zr112": "F127 1.88, F117 2.12, F100 2.24, F114 2.41, O85 2.06, O109 2.15, O89 2.16", "Zr106": "F124 1.90, F119 2.19, O88 2.11, O108 2.13, O85 2.16, O91 2.25, O80 2.30"}, "gap_eV": {"r²SCAN+rVV10": 4.55, "HSE06-D3(BJ)": 5.69}, "dipole_e_Å": 0.01, "positions_Å": "Zr105 8.45 9.46 14.56; Zr106 14.61 13.20 14.60; Zr112 11.37 10.92 15.24; F121 5.50 10.90 16.69; F123 8.24 9.57 16.44; F124 14.81 12.93 16.47; F126 4.81 7.33 17.01"}, {"state": "ZrF₄(N₂H₄)", "formula": "ZrN₂H₄F₄", "bonded_neighbours_Å": {"Zr1": "F4 1.91, F5 1.91, F2 1.92, F3 1.93, N6 2.45"}, "bader_charges_e": {"Zr1": 2.76, "F2": -0.71, "F3": -0.72, "F4": -0.7, "F5": -0.71, "N6": -0.77}, "homo_lumo_gap_eV": {"r²SCAN+rVV10": 5.74, "HSE06-D3(BJ)": 6.93}, "positions_Å": "Zr1 7.42 9.61 8.13; F2 8.33 10.80 6.92; F3 6.37 8.20 7.34; F4 8.38 9.23 9.74; F5 6.01 10.75 8.76; N6 9.15 8.14 7.19; N7 8.82 6.75 7.29; H8 9.99 8.29 7.73; H9 9.35 8.43 6.23; H10 9.36 6.21 6.62; H11 7.84 6.66 7.04"}, {"state": "ZrF₄", "formula": "ZrF₄", "bonded_neighbours_Å": {"Zr1": "F5 1.90, F3 1.90, F2 1.90, F4 1.90"}, "bader_charges_e": {"Zr1": 2.75, "F5": -0.69}}]}, "notes_on_the_results": {"doubts": ["In the surface with 1 N₂H₄ on its Zr atom, 4 atoms that lay over 6 Å from the site have moved by over 0.9 Å, so its energy includes a wider rearrangement, and may depend on the cell."]}, "run_times": ["r²SCAN+rVV10 relaxation in our DFT code, with the learned potential PET-MAD choosing the steps, 40 runs (127 to 138 atoms): 41 to 286 s each on 16 vCPUs (AMD EPYC, AMD EPYC 9755, Intel Xeon).", "r²SCAN+rVV10 single point in our DFT code, with a search for lower electronic states, 40 runs (127 to 138 atoms): 79 to 445 s each on 16 vCPUs (AMD EPYC, AMD EPYC 9755, Intel Xeon, Intel Xeon 6975P-C).", "search for low forms with the learned potential PET-MAD and D3(BJ), 9 runs (127 to 138 atoms): 872 to 5,855 s each on 16 vCPUs (AMD EPYC, Intel Xeon).", "search for low forms with the learned potential PET-MAD and D3(BJ), 2 runs (132 atoms): 2,909 to 4,368 s each on 32 vCPUs (AMD EPYC, Intel Xeon).", "rev-vdW-DF2 single point in our DFT code, with a search for lower electronic states, 4 runs (127 to 138 atoms): 92 to 199 s each on 16 vCPUs (AMD EPYC 9755).", "RPBE single point in our DFT code, with a search for lower electronic states, 4 runs (127 to 138 atoms): 79 to 91 s each on 16 vCPUs (AMD EPYC 9755).", "HSE06-D3(BJ) single point in our DFT code, with a search for lower electronic states, 4 runs (127 to 138 atoms): 18 to 20 s each on one H100.", "ωB97M-V single point in our DFT code, with a search for lower electronic states, 4 runs (127 to 138 atoms): 46 to 59 s each on one H100.", "search for a molecule's low forms with the learned potential OrbMol-v2, 3 runs (5 to 11 atoms): 13 to 33 s each on 8 vCPUs (AMD EPYC, Intel Xeon).", "r²SCAN+rVV10 relaxation of a molecule in our DFT code, with the learned potential OrbMol-v2 choosing the steps, 4 runs (5 to 11 atoms): 17 to 35 s each on 16 vCPUs (AMD EPYC).", "r²SCAN+rVV10 single point of a molecule in our DFT code, with a search for lower electronic states, 4 runs (5 to 11 atoms): 27 to 62 s each on 8 vCPUs (AMD EPYC).", "rev-vdW-DF2 single point of a molecule in our DFT code, with a search for lower electronic states, 3 runs (5 to 11 atoms): 20 to 59 s each on 8 vCPUs (AMD EPYC, AMD EPYC 9755).", "RPBE single point of a molecule in our DFT code, with a search for lower electronic states, 3 runs (5 to 11 atoms): 12 to 24 s each on 8 vCPUs (AMD EPYC).", "HSE06-D3(BJ) single point of a molecule in our DFT code, with a search for lower electronic states (6 atoms): 21 s on 8 vCPUs (AMD EPYC).", "ωB97M-V single point of a molecule in our DFT code, with a search for lower electronic states (6 atoms): 74 s on 8 vCPUs (AMD EPYC).", "HSE06-D3(BJ) single point of a molecule in our DFT code, with a search for lower electronic states (11 atoms): 11 s on one H100.", "ωB97M-V single point of a molecule in our DFT code, with a search for lower electronic states (11 atoms): 16 s on one H100.", "HSE06-D3(BJ) single point of a molecule in our DFT code, with a search for lower electronic states (5 atoms): 12 s on one H200.", "ωB97M-V single point of a molecule in our DFT code, with a search for lower electronic states (5 atoms): 14 s on one H200."]}